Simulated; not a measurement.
{"formula": "Fe3Ge", "space_group": "P6_3/mmc", "property": "surface energy and work function", "of": {"face": "(1 0 -1 0)", "termination": "FeGe, with 2 Fe at 0.75 Å beneath it as cut"}, "method": {"name": "r²SCAN on a slab", "program": "dft", "known_error": "In our r²SCAN tests on four faces of Fe and Ni, work functions were 0.25 to 1.0 eV too low, and Fe's mean surface energy matched measurement; other magnets' are untested."}, "notes": ["The slab was started in the crystal's magnetic order, and no other was tried at the face.", "The surface stress is rough: in our test on one face of a metal, it went from 0.8 to 1.9 N/m with the mesh and the thickness.", "The moments are sizes, for each element's outermost atoms, however deep those lie. Each is within a sphere whose radius is about 0.4 of its atom's shortest bond, so a change in that bond at the face changes the value by that alone.", "The cut breaks 36.5 Fe–Ge (2.59 to 2.62 Å) and 18.3 Fe–Fe (2.68 Å) bonds per nm², for the two new faces together.", "The slab is bare and stoichiometric. A learned potential (PET-OMat) chose its cut and starting positions, from which r²SCAN relaxed it. A reconstruction may have been missed, and no other thickness was tried.", "The remaining notes are on the crystal's structure and ground state.", "A real form can lie above another if it is made at high pressure or temperature. DFT can also misrank two forms, as r²SCAN puts rutile above anatase, and hcp Co above bcc.", "r²SCAN puts the magnetic metals Cr, Fe and Co too low in energy beside many of their compounds, so one that has been made can seem unstable, most of all where that element is among its competing phases.", "r²SCAN can give a metal moments that are too large, or that the real one lacks, and can choose the wrong order."], "values": {"surface_energy_J_per_m2": 1.47, "work_function_eV": 4.65, "tensile_surface_stress_averaged_over_directions_N_per_m": 2.1, "outer_atoms_move_out_from_slab_middle_A": {"Fe": -0.17, "Ge": 0.03}, "moment_within_spheres_of_topmost_atoms_μB": {"Fe": 2.86}, "their_moment_within_spheres_in_the_crystal_μB": {"Fe": 2.67}}, "structure": {"cell": {"a": 5.175, "c": 4.231}, "sites": [["Fe", "6h", 0.8392, 0.6784, 0.25], ["Ge", "2c", "1/3", "2/3", 0.25]], "relaxed_in": "r²SCAN", "starting_structure": "a measured one from the Crystallography Open Database", "slab": {"atoms": 24, "thickness_A": 13.4, "surface_cell": {"a": 4.23, "b": 5.17, "gamma": 90.0}}}, "ground_state": {"method": "r²SCAN", "program": "dft", "energy_above_hull_meV_per_atom": 37, "magnetic_order": "ferromagnetic"}, "notes_on_the_results": {"notes": ["The remaining notes are on the crystal's structure and ground state.", "The crystal lies 37 meV per atom above another structure of this formula, one from the Materials Project in space group Pm-3m."]}, "run_times": {"this_property": ["The learned potential PET-OMat, first guess at the structure, which DFT may not use (8 atoms): 7 s on 4 vCPUs (AMD EPYC).", "The learned potential PET-OMat, screening and relaxations of candidate slabs, 3 runs (at most 96 atoms): from 19 s (1 face) to 77 s (12 faces) on 16 vCPUs (AMD EPYC), summing to 2.1 min.", "r²SCAN relaxation in a fixed cell, 3 runs (spin-polarised, cell with vacuum): from 18 s (24 atoms, 49 k-points, 4 steps) to 91 s (32 atoms, 49 k-points, 5 steps) on 16 vCPUs (AMD EPYC), summing to 2.5 min.", "r²SCAN single point, 6 runs (spin-polarised): from 9 s (8 atoms, 1,936 k-points) to 93 s (32 atoms, 121 k-points, cell with vacuum) on 16 vCPUs (AMD EPYC), summing to 4.2 min.", "Together these used 2.4 vCPU-hours.", "These runs were for 3 cuts of its faces together."]}}